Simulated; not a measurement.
{"material": "amorphous Mg₀.₆Al₀.₄O₁.₂ on GaN", "family": "amorphous insulators on GaN and silicon carbide", "design": {"channel": "GaN", "host": "Mg", "guest": "Al", "share": 0.4, "nitrogen": 0}, "what": "one cell of amorphous Mg₀.₆Al₀.₄O₁.₂", "formula": "Al24Mg36O72", "method": "Quenched from the melt with the learned potential PET-MAD, which also gave the vibrations, and relaxed with its cell in r²SCAN (our DFT code). The gap with vibrations is from one snapshot, so its difference from the gap at rest is noisy. A gap is at Γ. It passes over one filled level for every 20 anions, and up to as many empty ones that are spread over fewer than ten atoms. The optical permittivity is from r²SCAN in VASP.", "check_against_measurements": {"summary": "Barriers for holes were compared with 18 photoemission values from three groups, mostly of simple oxides on GaN. A change of insulator within one group's values was 0.63 eV off, against 1.03 eV for predicting no change, but among the metal oxides alone it was hardly better than predicting no change. Barriers for electrons failed the same check (1.6 eV off, no better than no change), and oxynitrides, the interface's own dipole and the other properties are unchecked.", "properties": {"barrier for holes": {"bar": "missed, with an error in a change of 0.63 eV, where 0.5 was allowed and predicting no change gives 1.03", "least_change_taken_as_resolved": "0.65 eV"}}, "failed": {"barrier for electrons": "an error in a change of 1.63 eV, against a bar of 0.50 and 1.60 for predicting no change"}}, "known_limit": "Against 12 measured cases on GaN and SiC, ten of this method's conduction edges were within about 0.8 eV, as often high as low. MgO's was about 3 eV too low, and that of an oxide of Al and Ti 1.5 eV too high. So a change in the barrier for electrons between insulators was no better than predicting none.", "caveats": ["By our own rule, a cell is partly crystallised if its cations' strongest Bragg peak is over half a perfect crystal's. Glassy ones have 0.15 to 0.4 of it, and some lie between.", "The hybrid's gaps of these glasses can miss those of real films by about 2 eV either way. Silica's is 9.9 eV against a measured 8.9 (Afanas'ev and Stesmans, 2000), and MgO's barriers on GaN are 2.3 eV for holes and 0.1 for electrons, against a measured 1.2 and 2.8 (Supardan and colleagues, 2019)."], "quench_ps": 14.7, "partly_crystallised": false, "density_g_cm3": 2.764, "optical_permittivity_zz": 2.668, "gap_ev": {"r2scan": 3.707, "hse06": 4.74, "dielectric_dependent_pbe0": 6.683, "dielectric_dependent_pbe0_with_vibrations": 6.444}, "cations": {"Al": {"anions_around": 4.125, "median_bond_angstrom": 1.77}, "Mg": {"anions_around": 4.444, "median_bond_angstrom": 2.018}}, "largest_force_left_ev_angstrom": 0.041, "structure_from_learned_potential": {"lattice_angstrom": [[11.69, 0.0, 0.0], [0.0, 11.69, 0.0], [0.0, 0.0, 11.69]], "sites_fractional": [["Mg", 0.6022, 0.7805, 0.7252], ["Al", 0.1261, 0.6663, 0.321], ["O", 0.4492, 0.8312, 0.7426], ["O", 0.2517, 0.422, 0.5004], ["O", 0.599, 0.2284, 0.8792], ["O", 0.5877, 0.4954, 0.4759], ["Mg", 0.7726, 0.0708, 0.331], ["Mg", 0.1211, 0.8632, 0.9956], ["Al", 0.4784, 0.1791, 0.9564], ["O", 0.3428, 0.2362, 0.909], ["O", 0.9212, 0.6366, 0.6499], ["Al", 0.9829, 0.2656, 0.3113], ["O", 0.8288, 0.4301, 0.5146], ["Mg", 0.8725, 0.6209, 0.163], ["O", 0.2419, 0.0102, 0.4448], ["O", 0.4315, 0.2768, 0.6061], ["Mg", 0.5454, 0.2022, 0.2431], ["O", 0.8606, 0.2065, 0.3648], ["Al", 0.566, 0.8974, 0.2762], ["O", 0.4689, 0.0205, 0.9774], ["O", 0.957, 0.2422, 0.6453], ["O", 0.9617, 0.5208, 0.0562], ["O", 0.0348, 0.0259, 0.4917], ["Al", 0.2368, 0.9771, 0.8024], ["O", 0.7467, 0.3879, 0.0393], ["O", 0.0945, 0.4885, 0.8687], ["O", 0.794, 0.5065, 0.2627], ["Mg", 0.8297, 0.2198, 0.5298], ["Mg", 0.4329, 0.8531, 0.9068], ["O", 0.8335, 0.7632, 0.8523], ["Mg", 0.8035, 0.914, 0.7689], ["Mg", 0.7982, 0.8064, 0.0322], ["Al", 0.8725, 0.0109, 0.9765], ["O", 0.658, 0.8584, 0.3892], ["O", 0.0583, 0.6039, 0.444], ["Al", 0.6853, 0.4009, 0.548], ["Mg", 0.0348, 0.3441, 0.7903], ["Al", 0.056, 0.5939, 0.5905], ["Mg", 0.3247, 0.9987, 0.0625], ["Mg", 0.7603, 0.2356, 0.9381], ["O", 0.3078, 0.0446, 0.2204], ["O", 0.5086, 0.5265, 0.1792], ["Mg", 0.3714, 0.4364, 0.6163], ["Al", 0.2587, 0.8854, 0.2438], ["O", 0.4489, 0.6973, 0.9696], ["Mg", 0.3251, 0.4132, 0.9173], ["Al", 0.7882, 0.7991, 0.3398], ["Al", 0.7876, 0.3715, 0.1914], ["O", 0.6194, 0.0421, 0.2413], ["Mg", 0.0092, 0.1139, 0.7427], ["O", 0.4933, 0.5179, 0.6994], ["Mg", 0.2791, 0.6919, 0.9751], ["O", 0.514, 0.0424, 0.5356], ["O", 0.2476, 0.5192, 0.0419], ["Al", 0.186, 0.4348, 0.3665], ["O", 0.9027, 0.0305, 0.8311], ["O", 0.2767, 0.3393, 0.2862], ["O", 0.9294, 0.323, 0.1841], ["O", 0.7323, 0.6458, 0.0333], ["O", 0.651, 0.9348, 0.7047], ["O", 0.2024, 0.2008, 0.5676], ["Mg", 0.4866, 0.9893, 0.6949], ["O", 0.5732, 0.8331, 0.143], ["Al", 0.9003, 0.9615, 0.4978], ["Mg", 0.2282, 0.2017, 0.2048], ["Mg", 0.9816, 0.2415, 0.0518], ["Al", 0.1007, 0.5516, 0.0072], ["Al", 0.5469, 0.6001, 0.5801], ["O", 0.0988, 0.6959, 0.9567], ["O", 0.8124, 0.7786, 0.1964], ["Mg", 0.0826, 0.3226, 0.5563], ["Al", 0.746, 0.6428, 0.8841], ["O", 0.0531, 0.4563, 0.657], ["O", 0.2031, 0.0298, 0.9454], ["O", 0.9592, 0.9036, 0.0422], ["O", 0.1477, 0.2337, 0.0619], ["O", 0.3438, 0.0604, 0.7394], ["Mg", 0.5702, 0.3732, 0.7856], ["Mg", 0.3164, 0.7317, 0.7108], ["O", 0.2744, 0.3973, 0.7484], ["O", 0.2602, 0.838, 0.8552], ["O", 0.1309, 0.211, 0.8115], ["Mg", 0.3172, 0.2728, 0.4525], ["Al", 0.475, 0.5891, 0.8527], ["Al", 0.1136, 0.0318, 0.3583], ["Mg", 0.6182, 0.4847, 0.3068], ["O", 0.3182, 0.5992, 0.8254], ["O", 0.268, 0.8418, 0.0956], ["O", 0.128, 0.9939, 0.6989], ["Mg", 0.5688, 0.3943, 0.0732], ["Mg", 0.9712, 0.8547, 0.2077], ["O", 0.8293, 0.6858, 0.4272], ["O", 0.6119, 0.6537, 0.8285], ["Al", 0.8686, 0.4469, 0.9653], ["O", 0.2319, 0.7706, 0.3433], ["Mg", 0.9758, 0.6672, 0.8272], ["O", 0.9166, 0.317, 0.9077], ["O", 0.0945, 0.1663, 0.3], ["Mg", 0.2961, 0.2259, 0.7165], ["Mg", 0.395, 0.0367, 0.3877], ["O", 0.6695, 0.6886, 0.6042], ["O", 0.8471, 0.5363, 0.846], ["O", 0.2157, 0.5531, 0.283], ["Mg", 0.8581, 0.4701, 0.6803], ["O", 0.7848, 0.0556, 0.5065], ["Mg", 0.9, 0.5267, 0.3988], ["O", 0.8503, 0.1398, 0.0445], ["Mg", 0.5642, 0.6726, 0.0908], ["Al", 0.1939, 0.5244, 0.7601], ["O", 0.7353, 0.9462, 0.9728], ["O", 0.4923, 0.4527, 0.9231], ["Mg", 0.6601, 0.9535, 0.5391], ["Mg", 0.334, 0.4859, 0.1872], ["O", 0.4523, 0.1957, 0.3852], ["O", 0.6595, 0.257, 0.5168], ["O", 0.4888, 0.241, 0.0924], ["O", 0.4194, 0.6769, 0.5537], ["O", 0.0186, 0.6922, 0.2244], ["O", 0.4247, 0.8824, 0.3281], ["O", 0.8549, 0.8591, 0.5986], ["O", 0.6509, 0.3313, 0.2392], ["Al", 0.8158, 0.7152, 0.5732], ["Al", 0.5258, 0.1938, 0.5206], ["O", 0.8806, 0.9227, 0.3508], ["Mg", 0.3712, 0.7571, 0.4234], ["Al", 0.2025, 0.1814, 0.9367], ["O", 0.1648, 0.6508, 0.6755], ["O", 0.1106, 0.9314, 0.2518], ["Al", 0.1682, 0.0547, 0.5684], ["O", 0.7027, 0.4081, 0.6967], ["Mg", 0.6107, 0.9815, 0.0698], ["O", 0.0459, 0.3772, 0.3928]]}, "structure_after_r2scan": {"lattice_angstrom": [[11.446, -0.156, -0.229], [-0.156, 11.938, 0.126], [-0.229, 0.126, 11.767]], "sites_fractional": [["Mg", 0.5691, 0.7679, 0.6876], ["Al", 0.1291, 0.6606, 0.3206], ["O", 0.4287, 0.8364, 0.7389], ["O", 0.2621, 0.4197, 0.4932], ["O", 0.5915, 0.2319, 0.8768], ["O", 0.5886, 0.4823, 0.4728], ["Mg", 0.7748, 0.0658, 0.3303], ["Mg", 0.1193, 0.8587, 0.9979], ["Al", 0.4756, 0.1786, 0.9576], ["O", 0.3396, 0.238, 0.9093], ["O", 0.9387, 0.6371, 0.6531], ["Al", 0.9846, 0.2598, 0.3089], ["O", 0.8294, 0.4444, 0.5221], ["Mg", 0.8742, 0.6225, 0.1582], ["O", 0.2479, 0.019, 0.4548], ["O", 0.4389, 0.2758, 0.6096], ["Mg", 0.544, 0.2041, 0.2435], ["O", 0.8614, 0.2011, 0.3643], ["Al", 0.5601, 0.9009, 0.2744], ["O", 0.4698, 0.0236, 0.9818], ["O", 0.9571, 0.2367, 0.6414], ["O", 0.9586, 0.5218, 0.051], ["O", 0.0377, 0.0269, 0.4931], ["Al", 0.2414, 0.9846, 0.8122], ["O", 0.7418, 0.3899, 0.0388], ["O", 0.0837, 0.4984, 0.8579], ["O", 0.7971, 0.5077, 0.2583], ["Mg", 0.8332, 0.2039, 0.5271], ["Mg", 0.4464, 0.8528, 0.9068], ["O", 0.8403, 0.7641, 0.8547], ["Mg", 0.801, 0.902, 0.7609], ["Mg", 0.8041, 0.8074, 0.03], ["Al", 0.8696, 0.0098, 0.9696], ["O", 0.6562, 0.8581, 0.3858], ["O", 0.0551, 0.5989, 0.4395], ["Al", 0.6896, 0.3885, 0.5449], ["Mg", 0.0171, 0.344, 0.778], ["Al", 0.0627, 0.586, 0.5853], ["Mg", 0.3261, 0.9949, 0.0689], ["Mg", 0.754, 0.2397, 0.9346], ["O", 0.3108, 0.0481, 0.2225], ["O", 0.5084, 0.5271, 0.1793], ["Mg", 0.3723, 0.4296, 0.6173], ["Al", 0.2618, 0.8808, 0.2539], ["O", 0.4497, 0.6996, 0.9738], ["Mg", 0.3251, 0.4119, 0.9218], ["Al", 0.7857, 0.7998, 0.3369], ["Al", 0.7886, 0.3752, 0.1895], ["O", 0.6169, 0.0434, 0.2419], ["Mg", 0.0075, 0.1116, 0.7427], ["O", 0.4885, 0.5233, 0.6949], ["Mg", 0.2807, 0.6926, 0.9901], ["O", 0.5114, 0.0447, 0.5355], ["O", 0.2461, 0.5133, 0.0414], ["Al", 0.1885, 0.4294, 0.3615], ["O", 0.8983, 0.023, 0.8251], ["O", 0.2774, 0.3388, 0.2829], ["O", 0.9271, 0.3185, 0.1818], ["O", 0.7283, 0.6521, 0.0294], ["O", 0.6442, 0.9145, 0.6899], ["O", 0.2041, 0.2038, 0.5734], ["Mg", 0.483, 0.9878, 0.6916], ["O", 0.5649, 0.8371, 0.1449], ["Al", 0.9033, 0.9568, 0.4971], ["Mg", 0.2303, 0.2003, 0.2038], ["Mg", 0.9777, 0.2471, 0.0472], ["Al", 0.0995, 0.5485, 0.9998], ["Al", 0.5698, 0.5826, 0.5801], ["O", 0.1007, 0.6939, 0.959], ["O", 0.81, 0.7767, 0.196], ["Mg", 0.0826, 0.3204, 0.5551], ["Al", 0.736, 0.6554, 0.8805], ["O", 0.0754, 0.4523, 0.6509], ["O", 0.2039, 0.0359, 0.9494], ["O", 0.9598, 0.9064, 0.044], ["O", 0.146, 0.2362, 0.0612], ["O", 0.3505, 0.0663, 0.7479], ["Mg", 0.5587, 0.3752, 0.7845], ["Mg", 0.2866, 0.7447, 0.7438], ["O", 0.2829, 0.3983, 0.7538], ["O", 0.2561, 0.847, 0.8713], ["O", 0.1208, 0.2172, 0.8159], ["Mg", 0.3179, 0.2712, 0.4535], ["Al", 0.4698, 0.5941, 0.8554], ["Al", 0.1176, 0.0323, 0.3631], ["Mg", 0.6197, 0.4805, 0.3061], ["O", 0.3123, 0.6016, 0.8331], ["O", 0.2646, 0.8415, 0.1071], ["O", 0.1308, 0.999, 0.7045], ["Mg", 0.5661, 0.3974, 0.0736], ["Mg", 0.974, 0.854, 0.2109], ["O", 0.8277, 0.6903, 0.4279], ["O", 0.5982, 0.673, 0.8223], ["Al", 0.8588, 0.4512, 0.9599], ["O", 0.2399, 0.7613, 0.3514], ["Mg", 0.9747, 0.6609, 0.8286], ["O", 0.9064, 0.3263, 0.9039], ["O", 0.0952, 0.1617, 0.2976], ["Mg", 0.2978, 0.228, 0.7249], ["Mg", 0.3963, 0.0418, 0.3861], ["O", 0.7054, 0.6493, 0.6275], ["O", 0.8272, 0.5437, 0.8455], ["O", 0.2131, 0.5491, 0.2802], ["Mg", 0.8152, 0.5114, 0.6802], ["O", 0.7858, 0.0456, 0.5036], ["Mg", 0.8927, 0.5343, 0.3997], ["O", 0.849, 0.1377, 0.0313], ["Mg", 0.567, 0.6763, 0.0969], ["Al", 0.1944, 0.5187, 0.7538], ["O", 0.7304, 0.9408, 0.9731], ["O", 0.4941, 0.4586, 0.9222], ["Mg", 0.6522, 0.9521, 0.5307], ["Mg", 0.3323, 0.4835, 0.1894], ["O", 0.4535, 0.1996, 0.3865], ["O", 0.6676, 0.248, 0.516], ["O", 0.4882, 0.2429, 0.0906], ["O", 0.4915, 0.7025, 0.5428], ["O", 0.0213, 0.6956, 0.2214], ["O", 0.4202, 0.8882, 0.3311], ["O", 0.8652, 0.8553, 0.5996], ["O", 0.6515, 0.3337, 0.2398], ["Al", 0.8315, 0.7148, 0.5735], ["Al", 0.527, 0.1932, 0.524], ["O", 0.8816, 0.9215, 0.3501], ["Mg", 0.3862, 0.7597, 0.4328], ["Al", 0.1975, 0.1837, 0.9396], ["O", 0.1804, 0.6453, 0.6619], ["O", 0.1153, 0.9268, 0.2677], ["Al", 0.1724, 0.0595, 0.5746], ["O", 0.6885, 0.4033, 0.6915], ["Mg", 0.6147, 0.9831, 0.0729], ["O", 0.0498, 0.3677, 0.3912]]}, "run_times": ["r²SCAN and HSE06 on the channel's crystal in our DFT code (4 atoms): 11 s on 16 vCPUs (Intel Xeon).", "melt, quench and vibrations of the glass with PET-MAD, 6 runs (132 atoms): 1,480 to 3,333 s each on 4 vCPUs (AMD EPYC, Intel Xeon).", "r²SCAN relaxation of the glass in our DFT code, 6 runs (132 atoms): 103 to 296 s each on 16 vCPUs (AMD EPYC).", "levels of the glass in our DFT code, once with HSE06 and twice with dielectric-dependent PBE0, 6 runs (132 atoms): 271 to 443 s each on 16 vCPUs (AMD EPYC).", "melt and quench of the insulator on the channel with PET-MAD, 10 runs (309 atoms): 927 to 2,450 s each on 16 vCPUs (AMD EPYC, Intel Xeon).", "r²SCAN relaxation of the stack in our DFT code, 10 runs (399 atoms): 358 to 1,023 s each on 16 vCPUs (AMD EPYC, Intel Xeon)."]}